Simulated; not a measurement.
{"formula": "CaY2Zn3", "space_group": "P4/mmm", "property": "plasma frequency and Fermi velocity", "method": {"name": "r²SCAN", "program": "The DFT code and BoltzTraP2 26.3.1", "known_error": "In our tests on 28 metals, its plasma frequencies missed the measured ones by 13% in the median and were mostly too high, most of all in the magnets Fe and FeSn, at 1.7 and 2.6 times the measured."}, "notes": ["BoltzTraP2 interpolated the bands from 355 irreducible k-points. The sums over the Fermi surface are at 300 K, without spin–orbit coupling. The plasma frequency is Drude's, unscreened. All electrons are taken to have one mean free path λ, which isn't calculated. Correlations that make electrons heavier are left out."], "structure": {"cell": {"a": 3.591, "c": 10.79}, "sites": [["Ca", "1a", 0, 0, 0], ["Y", "2g", 0, 0, 0.3365], ["Zn", "1d", 0.5, 0.5, 0.5], ["Zn", "2h", 0.5, 0.5, 0.1805]], "relaxed_in": "r²SCAN", "starting_structure": "a calculated one from the Alexandria database"}, "values": {"plasma_frequency_eV": 3.96, "rms_fermi_velocity_1e5_m_per_s": 4.5, "resistivity_times_mean_free_path_1e-16_ohm_m2": 14.9, "lowest_plasma_frequency_eV": 3.38, "highest_plasma_frequency_eV": 4.23, "resistivity_times_mean_free_path_along_best_axis_1e-16_ohm_m2": 13.4, "resistivity_times_mean_free_path_along_worst_axis_1e-16_ohm_m2": 19.2}, "ground_state": {"method": "r²SCAN", "program": "dft", "energy_above_hull_meV_per_atom": 12, "magnetic_order": "none"}, "notes_on_the_results": {"notes": ["The plasma frequency is 4.23 eV in the ab plane and 3.38 along c, with a root mean square of 3.96. On their own k-mesh, these sums have 0.69 states per eV and atom at the Fermi level.", "The resistivity times λ is 13.4 × 10⁻¹⁶ Ω m² in the ab plane and 19.2 along c, with a harmonic mean of 14.9."]}, "run_times": {"this_property": ["r²SCAN single point with band energies, 2 runs (6 atoms, 324 k-points): 14 s (bands at 60 k-points) and 14 s (bands at 156 k-points) on 4 vCPUs (AMD EPYC).", "r²SCAN single point with band energies, 3 runs (6 atoms, 324 k-points): from 10 s to 12 s (both of those: bands at 320 k-points) on 16 vCPUs (AMD EPYC), summing to 32 s.", "BoltzTraP2, band interpolation and Boltzmann transport, 3 runs (6 atoms, 6 bands): from 5 s (60 irreducible k-points) to 6 s (355 irreducible k-points) on 4 vCPUs (AMD EPYC), summing to 17 s.", "Together these used 12 vCPU-minutes."]}}